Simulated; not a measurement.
{"formula": "Ba2DySbO6", "space_group": "Fm-3m", "property": "point defect", "of": {"defect": "N on O's site"}, "method": {"name": "HSE06 supercell at one k-point, with the atoms held where r²SCAN left them after a search in PBEsol, and corrected for its size", "program": "VASP 6.6.1, with our DFT code for the band gap and the permittivities, and pydefect 0.10.1 for the correction"}, "notes": ["Charges from +1 to −1 were calculated, in a supercell of 60 atoms whose images lie 10.3 Å apart. There, at one mean-value k-point, away from Γ, VASP relaxed ten defect structures with PBEsol, and then, with r²SCAN, the best at each charge that the defect held. A relaxation stops, often at its first step in the second functional, once it is predicted to gain under 4 meV more in the first or 8 meV in the second, and that gain is counted. One that runs out of steps may have up to 50 meV left. The size correction (after Kumagai and Oba) uses a static permittivity of 22.", "Each charge's spin was chosen at a k-point that splits degenerate levels, and in PBEsol unless another came close there, so a higher one may be the true one. Only the nearest neighbours are listed, so longer bonds may be left out.", "The remaining notes are on the crystal's structure and ground state.", "Dy is calculated as trivalent, with its 4f electrons held in the core, so their moment and levels are left out. Its PAW file is pslibrary's, regenerated with an added f projector that was set by agreement with VASP.", "The gap in r²SCAN is usually too narrow, but the 4f levels that are left out, above all Pr's and Tb's, can really lie inside a wide gap, and make the real one narrower still.", "The ground state's values with spin–orbit coupling are our DFT code's without it, plus the changes that VASP finds in r²SCAN, since our DFT code can't add it with our PAW files that hold 4f electrons in the core."], "caution": "Some of these results are doubtful; see the notes after them.", "values": {"host_band_gap_eV": 5.64, "stable_charges": [1, 0, -1], "transition_levels": [{"charges": "+1/0", "above_valence_band_eV": 1.24, "below_conduction_band_eV": 4.39}, {"charges": "0/-1", "above_valence_band_eV": 2.17, "below_conduction_band_eV": 3.47}]}, "structure": {"cell": {"a": 8.434}, "sites": [["Ba", "8c", 0.25, 0.25, 0.25], ["Dy", "4a", 0, 0, 0], ["Sb", "4b", 0.5, 0.5, 0.5], ["O", "24e", 0.2639, 0, 0]], "relaxed_in": "r²SCAN", "starting_structure": "a measured one from the Crystallography Open Database"}, "ground_state": {"method": "r²SCAN", "program": "our DFT code", "energy_above_hull_meV_per_atom": 0, "magnetic_order_without_4f_moments": "none"}, "notes_on_the_results": {"notes": ["VASP then ran HSE06 on three of the defect's structures and on the perfect cell, with the atoms held. Those are the states that were stable in r²SCAN or might become so, and the hybrid hasn't tested any other charge. The valence-band top is the perfect cell's highest level, moved by r²SCAN's step from its k-point to the true top, and the gap of 5.6 eV is HSE06's by our DFT code. These values leave out spin–orbit coupling, which hardly changes the ground state's gap. The 4f electrons of Dy are held in the core, so any band edge, level or trapping that they would bring is left out.", "As the Fermi level rises through the gap, the defect's charge goes from +1 to 0, then −1. (+1/0) lies 1.24 eV above the valence-band top and 4.39 eV below the conduction-band bottom. (0/−1) lies 2.17 eV above the valence-band top and 3.47 eV below the conduction-band bottom.", "Counting from the valence-band top, the study from r²SCAN's energies, in the same gap, has (+1/0) at 1.32 eV; (0/−1) at 2.24 eV.", "At a charge of −1, it has 1 Sb at 1.98 Å and 1 Dy at 2.19 Å, where O had 1 Sb at 1.99 Å and 1 Dy at 2.23 Å. At a charge of 0, with one unpaired electron and 79% of the atoms' spin on one N, it has 1 Sb at 2.03 Å and 1 Dy at 2.30 Å, where O had 1 Sb at 1.99 Å and 1 Dy at 2.23 Å. At a charge of +1, with two unpaired electrons and 75% of the atoms' spin on one N, it has 1 Sb at 2.08 Å and 1 Dy at 2.38 Å, where O had 1 Sb at 1.99 Å and 1 Dy at 2.23 Å.", "HSE06 often makes so wide a gap too narrow, by a few tenths of an eV or, in the widest, by over 2 eV, so levels may lie further from one edge or both than is given, and one just inside the true gap may be missed."], "on_the_method": {"known_error": "Only two deep acceptors' levels were checked, which were 0.06 and 0.13 eV deeper than measured."}}, "run_times": {"this_property": ["Our DFT code, r²SCAN single point (10 atoms, 4×4×4 k-mesh): 7 s on 4 vCPUs (Intel Xeon Platinum 8488C).", "Our DFT code, HSE06 single point with band energies (10 atoms, 4×4×4 k-mesh, bands at 1 k-point): 17 s on 16 vCPUs (Intel Xeon).", "Our DFT code, r²SCAN single point with band energies (10 atoms, 5×5×5 k-mesh, bands at 4 k-points): 6 s on 4 vCPUs (Intel Xeon).", "Our DFT code, r²SCAN DFPT Γ-point phonons, permittivity and Born charges with their ground state (10 atoms, 4×4×4 k-mesh, 4×4×4 k-mesh for the field's response in a reduced basis, 8×8×8 k-mesh for the sum of the electric susceptibility): 5.1 min on 4 vCPUs (Intel Xeon 6975P-C).", "pydefect, finite-size charge corrections, 12 runs: 2 to 3 s each on 4 vCPUs (AMD EPYC), summing to 28 s.", "Its runs, timed or not, include those on the perfect crystal, and the semilocal search for the defect's structures."]}}